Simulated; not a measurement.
{"conductor": "TiSi2 (C54)", "space_group": "Fddd", "boundary": "(011) twin boundary", "disorientation_deg": 88, "guest": "Mo in place of Ti", "series": ["The resistance that guests add to the (011) twin boundary of TiSi2 (C54)", "The resistance that Mo adds to conductors' grain boundaries"], "method": "Landauer transmission at zero bias between two semi-infinite perfect crystals, from plane-wave PAW DFT in our DFT code, in r²SCAN, PBEsol and LAK (the meta-GGA of Lebeda, Aschebrock and Kümmel), all on one structure. The junction's potential comes from a slab of 98 atoms, with about 15 Å or more of each crystal, k-points that span 38 Å or more, a Gaussian smearing of 0.1 eV and no search for lower electronic states. Each crystal's potential comes from a bulk run of its own. The plane waves fade out smoothly around 450 eV in r²SCAN, 330 eV in PBEsol and 570 eV in LAK. The conductance per area, G, is averaged over the electrons' energies at 300 K, with the atoms at rest, and is summed over 1,236 inequivalent k-points in r²SCAN, which the program refined. With G₁ and G₂ the perfect crystals' ballistic conductances, the specific resistance is 1/G − (1/G₁ + 1/G₂)/2, a formula that takes the arriving electrons' directions to be randomised. 1 fΩ m² is 10⁻¹⁵ Ω m². Those sizes and methods are of the cell with 3.53 guests per nm². The clean boundary has the same cutoffs, in its own repeat.", "structure_found_by": "The clean boundary is flat, ordered and at 0 K. 1,394 trials on interatomic potentials, ranked by the learned potential PET-MAD, proposed its forms, at the crystal's own composition. r²SCAN relaxed the best in a periodic bicrystal, whose boundaries are about 12 Å apart, and this is the lowest that ended soundly, or the simplest that ties with it. It was then set between two perfect crystals at r²SCAN's lattice, which were held at the offset of that bicrystal's grains, and r²SCAN relaxed the 19 Å between them again, in a slab with about 7 Å or more of each. At 0.88 guests per nm², a learned potential proposed the guest's sites, r²SCAN relaxed 2 of them, and the lowest sound one was taken. Each denser cell starts from that site in a smaller repeat, with no new search, so it needn't be the lowest form at its coverage, and whether it would form wasn't calculated. Every cell was relaxed as a bicrystal with guests at one of its two boundaries, whose grains could part and slide, and then between perfect crystals as the clean one was. The guests are an ordered array, and not a random one. The dilute guest had no moment over 0.1 μB, so no cell has spin.", "tests": "On 15 ordered grain boundaries in 11 conductors, 25 Å of each crystal in the slab changed the resistance by at most 0.5%. Relaxing a region about 10 Å thicker around each of those boundaries changed its resistance by at most 2%. As a second code, SIESTA with TBtrans repeated 200 of our smaller ordered boundaries in PBEsol, on the same structures and by the same formula. Of those, 95 had a guest, and 183 were drawn at random. It gave no result on 2 more. Our DFT code's whole resistance differed from SIESTA's by a median 1.3%, and by at most 20%. In seven null tests, in which the guest was the host's own atom in a shaken supercell, the resistance came within 1.5% of the clean boundary's, and our margin for a real change is twice that. Without the refined run, what the guests add in the main method moved by a median 0.2% of the clean boundary's resistance, and by at most 3%, in 51 cells of 19 cases. A null test at copper's coherent twin was then 3.6% off, so without that run the margin is 7% at a boundary that reflects under a tenth.", "lab_check": "We found no usable measurement of what a known amount of an impurity adds to a boundary's resistance. On elemental metals' clean boundaries this method missed its lab check, as in earlier studies, since real polycrystals resisted up to several times as much.", "the_dilute_site": {"about": "In r²SCAN, PBEsol and RPBE, on r²SCAN's structures, scaled to each method's lattice, at a fixed length and at 0 K. A negative energy favours the boundary over the guest's lowest such site in the bulk. In 20 tests, twice the area moved such an energy by about 0.04 eV on average (3 to 6% of the mean size), and by 0.2 eV at most. The lab check above isn't of these energies.", "sort": "in place of Ti", "distance_from_the_boundary's_plane_A": 3.02, "segregation_energy_eV": {"r²SCAN": 0.06, "PBEsol": 0.07, "RPBE": 0.06}}, "by_coverage": [{"guests_per_nm2": 0.88, "guests'_spacing_along_their_rows_and_between_those_A": [11.2, 10.1], "doubts": ["Some of these results are doubtful; see the notes after them."], "results": {"r²SCAN": {"specific_resistance_fOhm_m2": 0.98, "conductance_per_fOhm_m2": 0.3825, "perfect_crystal's_ballistic_conductance_per_fOhm_m2": 0.612, "percent_of_channels_reflected": 37.5, "program's_estimate_of_the_k_sum's_error_in_the_conductance_percent": 0.7}, "PBEsol": {"specific_resistance_fOhm_m2": 0.937, "conductance_per_fOhm_m2": 0.3888, "perfect_crystal's_ballistic_conductance_per_fOhm_m2": 0.611, "percent_of_channels_reflected": 36.4, "program's_estimate_of_the_k_sum's_error_in_the_conductance_percent": 0.7}, "LAK": {"specific_resistance_fOhm_m2": 0.971, "conductance_per_fOhm_m2": 0.3853, "perfect_crystal's_ballistic_conductance_per_fOhm_m2": 0.616, "percent_of_channels_reflected": 37.4, "program's_estimate_of_the_k_sum's_error_in_the_conductance_percent": 0.7}}, "clean_boundary's_specific_resistance_fOhm_m2": {"r²SCAN": 0.826, "PBEsol": 0.783, "LAK": 0.814}, "added_resistance_fOhm_m2": {"r²SCAN": 0.153, "PBEsol": 0.153, "LAK": 0.157}, "added_as_percent_of_the_clean": {"r²SCAN": 19, "PBEsol": 20, "LAK": 19}, "agreement": "All 3 methods with a value have it raise the resistance, by 19% to 20%.", "in_r²SCAN": {"guest's_neighbours_within_1.25_times_its_shortest_bonds_A": {"Si": [2.49, 2.54, 2.55, 2.57, 2.64, 2.72, 2.76, 2.78, 2.79, 2.79]}, "widening_over_the_clean_boundary_A": -0.01, "grains'_slide_from_the_start_A": 0.0, "largest_change_in_a_distance_under_3.5_A_from_the_start_A": 0.01, "guest's_Bader_charge_e": 0.21}, "notes_on_the_results": {"doubts": ["In r²SCAN and PBEsol and LAK this cell or the clean one lacks the second, refined self-consistent run, so their difference is less sure."]}}, {"guests_per_nm2": 3.53, "guests'_spacing_along_their_rows_and_between_those_A": [4.8, 5.9], "doubts": ["Some of these results are doubtful; see the notes after them."], "results": {"r²SCAN": {"specific_resistance_fOhm_m2": 1.45, "conductance_per_fOhm_m2": 0.3239, "perfect_crystal's_ballistic_conductance_per_fOhm_m2": 0.611, "percent_of_channels_reflected": 47.0, "program's_estimate_of_the_k_sum's_error_in_the_conductance_percent": 0.6}, "PBEsol": {"specific_resistance_fOhm_m2": 1.41, "conductance_per_fOhm_m2": 0.3287, "perfect_crystal's_ballistic_conductance_per_fOhm_m2": 0.611, "percent_of_channels_reflected": 46.2, "program's_estimate_of_the_k_sum's_error_in_the_conductance_percent": 0.6}, "LAK": {"specific_resistance_fOhm_m2": 1.46, "conductance_per_fOhm_m2": 0.3244, "perfect_crystal's_ballistic_conductance_per_fOhm_m2": 0.615, "percent_of_channels_reflected": 47.3, "program's_estimate_of_the_k_sum's_error_in_the_conductance_percent": 0.6}}, "clean_boundary's_specific_resistance_fOhm_m2": {"r²SCAN": 0.826, "PBEsol": 0.783, "LAK": 0.814}, "added_resistance_fOhm_m2": {"r²SCAN": 0.625, "PBEsol": 0.622, "LAK": 0.643}, "added_as_percent_of_the_clean": {"r²SCAN": 76, "PBEsol": 79, "LAK": 79}, "agreement": "All 3 methods with a value have it raise the resistance, by 76% to 79%.", "in_r²SCAN": {"guest's_neighbours_within_1.25_times_its_shortest_bonds_A": {"Si": [2.49, 2.54, 2.55, 2.57, 2.65, 2.72, 2.75, 2.77, 2.77, 2.81]}, "widening_over_the_clean_boundary_A": -0.02, "grains'_slide_from_the_start_A": 0.01, "largest_change_in_a_distance_under_3.5_A_from_the_start_A": 0.04, "guest's_Bader_charge_e": 0.2}, "notes_on_the_results": {"doubts": ["In r²SCAN and PBEsol and LAK this cell or the clean one lacks the second, refined self-consistent run, so their difference is less sure."]}}], "the_boundary": {"about": "In r²SCAN, for the clean boundary in the periodic bicrystal. A bond joins unlike atoms within 3.47 Å. An atom is disturbed if its neighbours lie, as a root mean square, over a tenth of the shortest bond from their places in either grain.", "lattice_constants_A": [4.779, 8.228, 8.521], "energy_J_m2": 0.273, "excess_volume_A3_per_A2": 0.12, "repeat's_area_A2": 28.3, "the_boundary's_plane_is": "a mirror", "disturbed_atoms_per_nm2": 35.3, "net_bonds_missing_per_nm2": 0.0, "shortest_distances_A": {"bicrystal": {"Si–Si": 2.31, "Si–Ti": 2.48, "Ti–Ti": 3.18}, "bulk": {"Si–Si": 2.52, "Si–Ti": 2.55, "Ti–Ti": 3.19}}}, "structure_at_3.53_guests_per_nm2": {"guest's_place_among_the_atoms_between_counted_from_0": 13, "repeat_in_the_plane_A": [[4.7789, 0.0, 0.0], [0.0, 5.9227, 0.0]], "lower_crystal": {"fills_the_heights_below_A": 2.527, "vectors_A": [[-4.7789, 0.0, 0.0], [0.0, -5.9227, 0.0], [2.3894, 2.8576, 2.9596]], "atoms_A": [["Ti", 1.797, 4.335, 8.927], ["Ti", 0.602, 4.439, 5.967], ["Si", -0.593, 3.614, 2.046], ["Si", -0.593, 5.472, 3.97], ["Si", 0.602, 2.51, 3.97], ["Si", 0.602, 6.368, 7.965]]}, "atoms_between_A": [["Ti", 1.793, 4.542, 3.012], ["Ti", 2.992, 1.582, 3.012], ["Si", 4.187, 5.472, 3.965], ["Si", 0.6, 2.508, 3.967], ["Si", 3.002, 3.511, 4.996], ["Si", 1.788, 0.54, 4.994], ["Ti", 0.603, 4.436, 5.968], ["Ti", 4.193, 1.48, 5.976], ["Si", 3.009, 5.332, 6.897], ["Si", 1.807, 2.392, 6.905], ["Si", 4.209, 3.404, 7.946], ["Si", 0.595, 0.464, 7.98], ["Ti", 3.014, 1.381, 8.904], ["Mo", 1.792, 4.348, 8.916], ["Si", 0.612, 2.293, 9.917], ["Si", 4.192, 5.271, 9.948], ["Si", 1.801, 0.314, 10.781], ["Si", 3.036, 3.278, 10.785], ["Ti", 4.154, 1.232, 11.921], ["Ti", 0.639, 4.198, 11.928], ["Si", 3.015, 3.268, 13.083], ["Si", 1.779, 0.29, 13.091], ["Si", 0.614, 2.298, 13.915], ["Si", 4.183, 5.261, 13.924], ["Ti", 3.01, 1.375, 14.945], ["Ti", 1.783, 4.332, 14.948], ["Si", 0.6, 0.438, 15.908], ["Si", 4.195, 3.398, 15.907], ["Si", 2.998, 5.354, 16.941], ["Si", 1.798, 2.391, 16.942], ["Ti", 0.604, 4.43, 17.896], ["Ti", 4.191, 1.469, 17.897], ["Si", 2.997, 3.5, 18.862], ["Si", 1.797, 0.539, 18.862], ["Si", 4.188, 5.464, 19.893], ["Si", 0.605, 2.502, 19.893], ["Ti", 2.994, 1.573, 20.858], ["Ti", 1.798, 4.534, 20.858]], "upper_crystal": {"fills_the_heights_above_A": 21.339, "vectors_A": [[4.7789, 0.0, 0.0], [0.0, 5.9227, 0.0], [-2.3894, -2.8576, 2.9596]], "atoms_A": [["Ti", 0.603, 4.433, 17.898], ["Ti", 1.798, 4.329, 14.939], ["Si", 2.993, 5.154, 11.017], ["Si", 2.993, 3.297, 12.941], ["Si", 1.798, 6.258, 12.941], ["Si", 1.798, 2.4, 16.937]]}}, "notes_on_the_results": {"doubts": ["In r²SCAN the guest hardly binds to this boundary, if at all, so it wouldn't gather there. Its site lies 3.0 Å from the plane, inside a grain."]}, "run_times": ["r²SCAN relaxation between two leads, in our DFT code (66 atoms): 9 s on one H200.", "r²SCAN relaxation of a bicrystal and its third vector, in our DFT code (192 atoms): 92 s on 32 vCPUs (AMD EPYC).", "r²SCAN relaxation of a bicrystal and its third vector, in our DFT code (192 atoms): 12 s on one H200.", "r²SCAN relaxation between two leads, in our DFT code, 2 runs (66 to 264 atoms): 42 to 220 s each on 32 vCPUs (AMD EPYC).", "r²SCAN transmission in our DFT code (392 atoms): 662 s on one H100.", "PBEsol transmission in our DFT code (392 atoms): 624 s on one H100.", "LAK transmission in our DFT code (392 atoms): 875 s on one H100.", "r²SCAN transmission in our DFT code, 2 runs (98 atoms): 325 to 1,014 s each on 32 vCPUs (AMD EPYC, Intel Xeon).", "PBEsol transmission in our DFT code, 2 runs (98 atoms): 476 to 1,134 s each on 32 vCPUs (Intel Xeon).", "LAK transmission in our DFT code, 2 runs (98 atoms): 1,023 to 1,517 s each on 32 vCPUs (AMD EPYC, Intel Xeon).", "r²SCAN relaxation of a bicrystal and its third vector, in our DFT code, 2 runs (48 atoms): 20 to 35 s each on 16 vCPUs (AMD EPYC)."]}